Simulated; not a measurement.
{"case": "P in place of Si at the interface of NiSi(212) on Si(001)", "method": "The results below are calculated by density functional theory, and not measured. Each follows the name of its functional. The learned potential PET-MAD relaxed 281 starting structures. From its lowest and displacements of the best, r²SCAN in our DFT code (PAW, 500 eV, Gaussian smearing of 0.1 eV) relaxed 26 to 0.02 eV/Å on a shifted 3×3 k-mesh, and gave the listed sites' values on 6×6. The slab has a dipole correction. Its two ends are held, at the distance that PET-MAD's relaxation or else the clean cell gave, unless r²SCAN's stress across it was over 0.3 GPa and so reset that. HSE06, also in our DFT code, ran on the whole cell at r²SCAN's structures. Its value is its difference from r²SCAN on 4×4, added to r²SCAN's. Taking that on 3×3 instead moves the energies and shifts that are given by up to 0.01 eV. For 4 of HSE06's sites our DFT code warned that a state with a gap or unpaired electrons might lie lower, which wasn't pursued. Band edges are the bulk crystal's in the same functional, placed in the cell by the potential at its atoms. For the lower density, only each region's lowest site, and any undistorted rival of a distorted one, were relaxed again by r²SCAN in a wider cell, with spin where they had it and values on 3×3. The meshes leave a change of under about 0.03 eV between the densities unresolved. A site has spin only where a moment is given. Nothing has spin–orbit coupling.", "check_against_measurements": "This method failed its check against measurements: r²SCAN missed 14 segregation and partition energies at silicides and germanides by 0.46 eV (root mean square), against 0.28 eV for guessing zero, though nearly all of those rest on one study each and about half weren't at equilibrium. Its shifts at the lowest site missed 22 measured changes in the effective barrier, mostly at unknown densities of dopant, by 0.26 eV, against 0.29 eV for guessing no change, and had the right sign for only 11 of the 15 that were 0.1 eV or more. No measurement tested the segregation energy from the semiconductor's interior, which site is lowest, the barriers themselves, or any value in HSE06 or at the lower density.", "numerical_checks": "In 24 cases at contacts, r²SCAN single points in VASP came within 0.08 eV of our DFT code's for one segregation energy each and any shift, and a finer k-mesh moved those by up to 0.04 eV. A longer search found no lower site for that energy but for a form of Se in Si that only a dense sheet can take. A slab thinner by a fifth moved four dopants' energies at one contact by up to 0.07 eV from the semiconductor's interior and 0.13 eV from the metal's.", "limits": "This is one ordered interface at 0 K, with one dopant atom in each cell. It has no steps, dislocations, vacancies, clusters or second phases, which can dominate a real sample, and nothing tests whether so much of the dopant would dissolve.", "interface": "Calculated figures here are r²SCAN's, unless another method is named. NiSi (MnP type, space group Pnma, with a = 5.11, b = 3.35 and c = 5.57 Å before straining) is laid with its (212) face on Si(001), and its [−1 0 1] direction along the semiconductor's [1 −1 0]. The semiconductor has r²SCAN's own lattice, and the contact is strained to fit it, by +2.0% along that direction and +0.2% across it, with a shear strain of 2.2%. That leaves it under a mean tension of 3.0 GPa, which a relaxed film lacks. That stress lowers a dopant's energy inside the contact by about 0.09 eV for each 5 Å³ that it adds, and does the opposite for one that shrinks the crystal. This orientation was picked because it fits a small cell, and needn't be the one in which a real film grows. The Si ends in a plane of 3 Si (a whole one has 4), with 1 bond between those atoms. The next plane has 1 Ni, and the one over it 4 Ni and 4 Si. At the interface, 1 Ni lies off the contact's own sites, and is counted with it. The bonds from the semiconductor to the contact, up to 1.2 times the sum of the covalent radii, are 10 Si–Ni of 2.25 to 2.44 Å and 2 Si–Si of 2.50 to 2.63 Å. The slab has 29 Å of the semiconductor under 17 Å of the contact. The contact's far face is held on the strained crystal's sites, and is bare. Hydrogen closes every bond of the semiconductor's far face. The learned potential PET-MAD searched over where each crystal ends and how the two lie, with single atoms of Ni and Si added or removed, and r²SCAN relaxed 10 of its lowest structures. The lowest of those was taken. Short anneals with that potential then found no lower arrangement of the same atoms. The search may have missed a lower structure, and kept only abrupt ones, so any mixing or further reaction of the two crystals is left out. The structure wasn't compared with a measured one.", "definitions": "The segregation energy is that of the cell with P on the lowest site found at the interface, less that with it on the lowest found in one side's interior, both in place of Si. It is negative where the dopant prefers the interface, which reaches from about 3.4 Å under the boundary to 3.8 Å over it. The boundary is the height at which Si, below, meets NiSi. The energies in sites count from that lowest site at the interface. Every cell is neutral and has one dopant, so in an interior too the dopants form a sheet. Its carriers can pass to the other side, 1 to 2 nm away, so that reference isn't a bulk crystal's at a set Fermi level. The shift is the doped cell's barrier for electrons less the clean cell's, from the electrostatic potential at the deep atoms of each side, so that it includes any band bending in the first 1 to 2 nm. The barrier for holes changes by as much the other way. A barrier lies between the Fermi level and a band edge of bulk Si, and is negative where the Fermi level is in that band. P was also tried in place of Ni or as an interstitial, with DFT only where the potential put that near the lowest. Sites that replace different atoms are compared at the chemical potentials that the crystals Si and NiSi set.", "warnings": ["In r²SCAN the fit leaves NiSi under a mean tension of 3.0 GPa, which can move a misfitting dopant's energy there by tenths of an eV from a relaxed film's.", "Some of these results are doubtful; see the notes after them."], "dopant_density_in_1e14_per_cm2": 1.69, "segregation_energy_eV": {"from the interior of Si": {"r2SCAN": -0.76, "HSE06": -0.83}, "from the interior of NiSi": {"r2SCAN": -0.61, "HSE06": -0.65}}, "electron_barrier_shift_eV": {"r2SCAN": -0.14, "HSE06": -0.18}, "lowest_site_at_the_interface": {"relaxed_in": "r2SCAN", "place": "the first atomic layer of Si", "sort": "in place of Si", "height_over_the_boundary_A": -0.3, "neighbours": "2 Ni at 2.28 to 2.29 Å and 3 Si at 2.31 to 2.36 Å", "replaces_atom": 90}, "partition_energy_eV": {"inside NiSi less inside Si": {"r2SCAN": -0.15, "HSE06": -0.18}}, "barriers_eV": {"r2SCAN": {"clean": {"for electrons": 0.57, "for holes": 0.21}, "doped": {"for electrons": 0.43, "for holes": 0.35}}, "HSE06": {"clean": {"for electrons": 0.75, "for holes": 0.4}, "doped": {"for electrons": 0.57, "for holes": 0.58}}}, "at_a_lower_density_in_r2SCAN": {"dopant_density_in_1e14_per_cm2": 0.56, "segregation_energy_eV": {"from the interior of Si": -0.62, "from the interior of NiSi": -0.61}, "electron_barrier_shift_eV": -0.04, "neighbours_at_the_interface": "2 Ni at 2.28 to 2.29 Å and 3 Si at 2.31 to 2.37 Å"}, "sites": [{"relaxed_in": "r2SCAN", "place": "the interior of Si", "sort": "in place of Si", "height_over_the_boundary_A": -15.0, "neighbours": "4 Si at 2.34 to 2.36 Å", "replaces_atom": 43, "counts_as_the_interface": false, "energy_eV": {"r2SCAN": 0.76, "HSE06": 0.83}, "raises_the_upper_ends_levels_against_the_lowers_by_eV": {"r2SCAN": 0.67}}, {"relaxed_in": "r2SCAN", "place": "the seventh atomic layer of Si", "sort": "in place of Si", "height_over_the_boundary_A": -8.2, "neighbours": "4 Si at 2.33 to 2.35 Å", "replaces_atom": 66, "counts_as_the_interface": false, "energy_eV": {"r2SCAN": 0.6}, "raises_the_upper_ends_levels_against_the_lowers_by_eV": {"r2SCAN": 0.62}}, {"relaxed_in": "r2SCAN", "place": "the third atomic layer of Si", "sort": "in place of Si", "height_over_the_boundary_A": -2.8, "neighbours": "4 Si at 2.32 to 2.38 Å", "replaces_atom": 84, "counts_as_the_interface": true, "energy_eV": {"r2SCAN": 0.13, "HSE06": 0.12}, "electron_barrier_shift_eV": {"r2SCAN": -0.49, "HSE06": -0.58}}, {"relaxed_in": "r2SCAN", "place": "the second atomic layer of Si", "sort": "in place of Si", "height_over_the_boundary_A": -1.6, "neighbours": "4 Si at 2.30 to 2.40 Å", "replaces_atom": 80, "counts_as_the_interface": true, "energy_eV": {"r2SCAN": 0.13}, "electron_barrier_shift_eV": {"r2SCAN": -0.3}}, {"relaxed_in": "r2SCAN", "place": "the second atomic layer of Si", "sort": "in place of Si", "height_over_the_boundary_A": -1.4, "neighbours": "4 Si at 2.30 to 2.41 Å", "replaces_atom": 94, "counts_as_the_interface": true, "energy_eV": {"r2SCAN": 0.1}, "electron_barrier_shift_eV": {"r2SCAN": -0.32}}, {"relaxed_in": "r2SCAN", "place": "the first atomic layer of Si", "sort": "in place of Si", "height_over_the_boundary_A": -0.3, "neighbours": "2 Ni at 2.28 to 2.29 Å and 3 Si at 2.31 to 2.36 Å", "replaces_atom": 90, "counts_as_the_interface": true, "energy_eV": {"r2SCAN": 0.0, "HSE06": 0.0}, "electron_barrier_shift_eV": {"r2SCAN": -0.14, "HSE06": -0.18}}, {"relaxed_in": "r2SCAN", "place": "the first atomic layer of Si", "sort": "in place of Si", "height_over_the_boundary_A": 0.2, "neighbours": "2 Ni at 2.19 to 2.29 Å and 2 Si at 2.33 to 2.34 Å", "replaces_atom": 95, "counts_as_the_interface": true, "energy_eV": {"r2SCAN": 0.09, "HSE06": 0.07}, "electron_barrier_shift_eV": {"r2SCAN": -0.15, "HSE06": -0.18}}, {"relaxed_in": "r2SCAN", "place": "the interior of NiSi", "sort": "in place of Si", "height_over_the_boundary_A": 7.4, "neighbours": "6 Ni at 2.23 to 2.44 Å", "replaces_atom": 135, "counts_as_the_interface": false, "energy_eV": {"r2SCAN": 0.61, "HSE06": 0.65}}, {"relaxed_in": "r2SCAN", "place": "the interior of NiSi", "sort": "in place of Si", "height_over_the_boundary_A": 9.4, "neighbours": "6 Ni at 2.20 to 2.45 Å", "replaces_atom": 144, "counts_as_the_interface": false, "energy_eV": {"r2SCAN": 0.64}}], "change_in_an_electrons_potential_energy": {"about": "In r²SCAN, with the dopant on that lowest site: the median over the other atoms in slices of 4 Å, against the deep atoms of Si.", "height_over_the_boundary_A": [-29, -26, -22, -18, -14, -10, -5, -2, 2, 6, 10, 14, 16], "eV": [0.0, 0.0, 0.0, 0.0, 0.0, 0.0, 0.0, -0.03, 0.11, 0.12, 0.14, 0.14, 0.14]}, "structures": {"about": "Cartesian positions in Å, both relaxed in r²SCAN. The doped one has the lowest site at the interface, and began from PET-MAD's relaxed structure. Atoms count from 1.", "cell": [[-7.6993, 0.0, 0.0], [-3.8496, -7.6993, 0.0], [0.0, 0.0, 59.5363]], "boundary_z": 36.39, "held_atoms": [1, 2, 9, 10, 17, 18, 25, 26, 33, 34, 35, 36, 37, 38, 39, 40, 161, 164, 165, 166, 169, 170, 171, 172, 173, 174, 175, 176], "clean": ["Si -7.377 -7.694 7.873", "Si -7.724 -5.769 9.159", "Si -1.946 -1.920 10.518", "Si -5.757 -7.696 11.877", "Si -7.681 -3.847 13.237", "Si -7.682 -1.923 14.598", "Si -5.757 -5.773 15.958", "Si -5.755 -3.849 17.320", "Si -11.227 -7.695 7.873", "Si -3.875 -5.770 9.158", "Si -5.796 -1.920 10.518", "Si -9.607 -7.695 11.877", "Si -3.832 -3.847 13.237", "Si -3.833 -1.923 14.598", "Si -9.607 -5.773 15.959", "Si -9.605 -3.849 17.320", "Si -3.527 -3.844 7.874", "Si -3.876 -1.919 9.159", "Si -9.645 -5.771 10.518", "Si -9.607 -3.846 11.877", "Si -7.681 -7.697 13.238", "Si -7.682 -5.772 14.598", "Si -1.907 -1.924 15.959", "Si -5.755 -7.698 17.319", "Si -7.377 -3.844 7.873", "Si -7.725 -1.919 9.159", "Si -5.795 -5.770 10.518", "Si -5.757 -3.846 11.877", "Si -11.531 -7.697 13.238", "Si -3.833 -5.772 14.598", "Si -5.757 -1.924 15.959", "Si -9.605 -7.698 17.319", "H -5.904 -7.695 7.668", "H -7.946 -7.692 6.501", "H -9.753 -7.694 7.671", "H -4.094 -7.695 6.500", "H -4.093 -3.845 6.500", "H -2.054 -3.844 7.674", "H -5.904 -3.844 7.670", "H -7.947 -3.843 6.502", "Si -11.530 -7.699 18.680", "Si -3.829 -5.776 20.042", "Si -5.753 -1.924 21.401", "Si -9.601 -7.703 22.767", "Si -3.828 -3.851 24.120", "Si -3.823 -1.931 25.486", "Si -9.600 -5.771 26.834", "Si -9.601 -3.866 28.220", "Si -7.690 -7.689 29.552", "Si -7.680 -7.699 18.680", "Si -7.679 -5.776 20.042", "Si -1.903 -1.926 21.402", "Si -5.751 -7.702 22.764", "Si -7.676 -3.851 24.122", "Si -7.679 -1.932 25.491", "Si -5.747 -5.774 26.849", "Si -5.742 -3.851 28.215", "Si -11.513 -7.702 29.552", "Si -7.680 -3.850 18.682", "Si -7.678 -1.925 20.040", "Si -5.753 -5.776 21.403", "Si -5.752 -3.849 22.760", "Si -11.527 -7.705 24.128", "Si -3.828 -5.774 25.480", "Si -5.748 -1.931 26.844", "Si -9.601 -7.695 28.184", "Si -3.824 -3.864 29.592", "Si -3.830 -3.850 18.681", "Si -3.828 -1.925 20.041", "Si -9.603 -5.778 21.404", "Si -9.601 -3.852 22.761", "Si -7.674 -7.702 24.127", "Si -7.671 -5.774 25.483", "Si -1.904 -1.935 26.858", "Si -5.752 -7.701 28.208", "Si -7.667 -3.858 29.573", "Si -7.673 -5.781 30.939", "Si -1.893 -1.842 32.259", "Si -1.921 -0.033 33.807", "Si -7.725 -3.847 34.862", "Si -7.108 -1.966 36.238", "Si -3.838 -5.808 30.947", "Si -5.738 -1.946 32.276", "Si -5.728 -0.011 33.618", "Si -3.830 -3.608 34.994", "Si -3.823 -1.906 30.912", "Si -9.602 -5.762 32.290", "Si -1.951 -3.760 33.565", "Si -3.908 -0.290 35.123", "Si -8.212 -5.750 36.138", "Si -7.661 -1.921 30.914", "Si -5.762 -5.854 32.329", "Si -5.729 -3.911 33.626", "Si -11.432 -7.674 35.041", "Si -10.569 -6.046 36.576", "Ni -6.897 -5.367 38.033", "Ni -3.077 -3.878 37.142", "Ni -7.942 -7.591 37.491", "Ni -8.204 -1.398 38.311", "Si -5.873 -1.203 38.273", "Si -8.507 -3.631 37.724", "Si -5.280 -4.060 37.338", "Si -2.670 -1.709 37.620", "Ni -2.820 -0.669 39.616", "Ni -10.648 -6.893 38.771", "Ni -4.331 -2.768 39.102", "Ni -8.155 -4.220 39.983", "Si -5.847 -4.345 39.821", "Si -8.397 -6.486 39.433", "Si -5.206 -6.786 38.836", "Si -2.708 -4.663 39.238", "Ni -2.733 -3.526 41.203", "Ni -6.566 -2.107 40.350", "Ni -4.191 -5.724 40.759", "Ni -8.012 -7.115 41.625", "Si -5.729 -7.259 41.431", "Si -4.363 -1.663 41.088", "Si -1.151 -1.999 40.525", "Si -10.225 -7.557 40.921", "Ni -6.477 -4.987 41.985", "Ni -7.895 -0.906 42.393", "Si -8.768 -4.878 42.161", "Si -6.260 -2.751 42.542", "Ni -4.678 -2.037 36.473", "Ni -10.320 -6.427 42.876", "Ni -4.034 -2.349 43.256", "Si -1.755 -2.447 43.057", "Si -4.245 -4.582 42.702", "Ni -6.358 -1.612 44.496", "Ni -2.521 -0.196 43.626", "Ni -7.794 -3.798 44.019", "Ni -3.928 -5.229 44.879", "Si -9.342 -5.340 44.708", "Si -4.144 -7.473 44.362", "Si -4.798 -0.085 43.807", "Si -6.154 -5.657 44.156", "Ni -6.238 -4.529 46.114", "Ni -2.401 -3.083 45.249", "Ni -7.674 -6.712 45.652", "Ni -7.664 -0.444 46.541", "Si -5.388 -0.549 46.372", "Si -7.871 -2.681 45.988", "Si -4.686 -2.970 45.441", "Si -2.190 -0.852 45.811", "Ni -6.103 -7.425 47.774", "Ni -9.992 -5.993 46.878", "Ni -3.708 -1.890 47.295", "Ni -7.546 -3.368 48.157", "Si -5.256 -3.448 47.947", "Si -7.769 -5.586 47.597", "Si -4.566 -5.883 47.070", "Si -2.070 -3.748 47.424", "Ni -2.148 -2.631 49.382", "Ni -6.016 -1.234 48.583", "Ni -3.585 -4.796 48.889", "Ni -7.429 -6.209 49.739", "Si -5.136 -6.325 49.672", "Si -3.794 -0.761 49.282", "Si -0.596 -1.090 48.730", "Si -9.651 -6.663 49.068", "Ni -9.743 -5.500 51.006", "Ni -5.883 -4.088 50.078", "Ni -11.156 -7.694 50.548", "Ni -3.463 -1.415 51.402", "Si -1.179 -1.526 51.226", "Si -3.678 -3.651 50.865", "Si -8.166 -3.949 50.406", "Si -5.636 -1.890 50.810", "Ni -5.782 -0.709 52.641", "Ni -5.796 -6.973 51.775", "Ni -7.215 -2.888 52.171", "Ni -3.351 -4.323 53.036", "Si -8.767 -4.435 52.861", "Si -3.566 -6.560 52.499", "Si -8.080 -6.862 51.951", "Si -5.581 -4.737 52.312"], "doped": ["Si -7.377 -7.694 7.878", "Si -7.724 -5.769 9.164", "Si -1.945 -1.925 10.524", "Si -5.752 -7.701 11.884", "Si -7.676 -3.856 13.245", "Si -7.674 -1.932 14.607", "Si -5.748 -5.786 15.969", "Si -5.743 -3.863 17.331", "Si -11.227 -7.695 7.878", "Si -3.875 -5.770 9.163", "Si -5.795 -1.925 10.524", "Si -9.602 -7.701 11.884", "Si -3.826 -3.856 13.245", "Si -3.824 -1.932 14.607", "Si -9.597 -5.786 15.969", "Si -9.593 -3.863 17.331", "Si -3.527 -3.844 7.879", "Si -3.876 -1.919 9.164", "Si -9.644 -5.775 10.524", "Si -9.602 -3.851 11.884", "Si -7.676 -7.705 13.246", "Si -7.674 -5.782 14.607", "Si -1.898 -1.937 15.969", "Si -5.743 -7.713 17.330", "Si -7.377 -3.844 7.879", "Si -7.725 -1.919 9.164", "Si -5.794 -5.775 10.524", "Si -5.752 -3.851 11.884", "Si -11.525 -7.705 13.246", "Si -3.824 -5.782 14.607", "Si -5.748 -1.937 15.969", "Si -9.593 -7.713 17.330", "H -5.904 -7.695 7.674", "H -7.946 -7.692 6.506", "H -9.753 -7.694 7.676", "H -4.094 -7.695 6.505", "H -4.093 -3.845 6.506", "H -2.054 -3.844 7.679", "H -5.904 -3.844 7.675", "H -7.947 -3.843 6.507", "Si -11.516 -7.717 18.692", "Si -3.812 -5.794 20.054", "Si -5.736 -1.947 21.417", "Si -9.581 -7.724 22.782", "Si -3.807 -3.880 24.137", "Si -3.799 -1.958 25.500", "Si -9.574 -5.807 26.854", "Si -9.571 -3.898 28.232", "Si -7.659 -7.737 29.579", "Si -7.666 -7.717 18.692", "Si -7.662 -5.795 20.054", "Si -1.886 -1.949 21.416", "Si -5.731 -7.725 22.777", "Si -7.654 -3.879 24.139", "Si -7.654 -1.959 25.504", "Si -5.722 -5.806 26.873", "Si -5.713 -3.876 28.233", "Si -11.486 -7.744 29.574", "Si -7.666 -3.868 18.693", "Si -7.662 -1.944 20.054", "Si -5.736 -5.798 21.416", "Si -5.732 -3.874 22.776", "Si -11.507 -7.730 24.143", "Si -3.805 -5.804 25.501", "Si -5.723 -1.961 26.858", "Si -9.572 -7.732 28.208", "Si -3.789 -3.894 29.606", "Si -3.817 -3.867 18.693", "Si -3.812 -1.944 20.054", "Si -9.586 -5.800 21.417", "Si -9.581 -3.876 22.777", "Si -7.652 -7.728 24.142", "Si -7.646 -5.803 25.502", "Si -1.878 -1.967 26.870", "Si -5.725 -7.740 28.228", "Si -7.640 -3.889 29.588", "Si -7.636 -5.817 30.944", "Si -1.852 -1.883 32.314", "Si -1.856 -0.040 33.835", "Si -7.711 -3.891 34.909", "Si -7.084 -1.986 36.268", "Si -3.807 -5.840 30.954", "Si -5.709 -2.016 32.303", "Si -5.683 -0.063 33.594", "Si -3.789 -3.705 35.039", "Si -3.783 -1.952 30.951", "Si -9.564 -5.806 32.283", "Si -1.928 -3.828 33.587", "Si -3.876 -0.229 35.118", "P -8.125 -5.830 36.086", "Si -7.633 -1.962 30.944", "Si -5.728 -5.886 32.339", "Si -5.702 -3.972 33.678", "Si -11.347 -7.678 35.052", "Si -10.433 -5.991 36.545", "Ni -6.941 -5.330 37.976", "Ni -3.076 -3.852 37.180", "Ni -8.015 -7.581 37.554", "Ni -8.216 -1.319 38.294", "Si -5.890 -1.193 38.296", "Si -8.546 -3.537 37.757", "Si -5.305 -3.992 37.359", "Si -2.682 -1.653 37.617", "Ni -2.839 -0.636 39.628", "Ni -10.633 -6.838 38.734", "Ni -4.338 -2.751 39.107", "Ni -8.164 -4.206 39.978", "Si -5.865 -4.340 39.816", "Si -8.404 -6.454 39.467", "Si -5.213 -6.754 38.821", "Si -2.710 -4.634 39.259", "Ni -2.745 -3.494 41.203", "Ni -6.579 -2.100 40.358", "Ni -4.198 -5.707 40.746", "Ni -8.028 -7.101 41.635", "Si -5.741 -7.236 41.431", "Si -4.377 -1.646 41.096", "Si -1.159 -1.971 40.509", "Si -10.245 -7.543 40.905", "Ni -6.497 -4.972 41.986", "Ni -7.906 -0.887 42.385", "Si -8.785 -4.861 42.164", "Si -6.267 -2.738 42.546", "Ni -4.645 -2.013 36.447", "Ni -10.330 -6.416 42.871", "Ni -4.042 -2.333 43.261", "Si -1.762 -2.428 43.056", "Si -4.253 -4.566 42.693", "Ni -6.367 -1.601 44.498", "Ni -2.528 -0.180 43.625", "Ni -7.803 -3.787 44.015", "Ni -3.937 -5.214 44.872", "Si -9.351 -5.331 44.708", "Si -4.151 -7.460 44.359", "Si -4.808 -0.073 43.812", "Si -6.164 -5.645 44.155", "Ni -6.244 -4.519 46.111", "Ni -2.406 -3.074 45.247", "Ni -7.682 -6.703 45.654", "Ni -7.671 -0.434 46.538", "Si -5.396 -0.539 46.375", "Si -7.877 -2.672 45.989", "Si -4.691 -2.959 45.443", "Si -2.197 -0.842 45.810", "Ni -6.108 -7.419 47.775", "Ni -9.999 -5.982 46.877", "Ni -3.716 -1.880 47.297", "Ni -7.550 -3.362 48.159", "Si -5.260 -3.441 47.947", "Si -7.773 -5.578 47.597", "Si -4.573 -5.875 47.066", "Si -2.074 -3.737 47.423", "Ni -2.152 -2.623 49.383", "Ni -6.019 -1.228 48.584", "Ni -3.589 -4.791 48.887", "Ni -7.431 -6.202 49.736", "Si -5.138 -6.320 49.672", "Si -3.797 -0.753 49.285", "Si -0.598 -1.084 48.729", "Si -9.655 -6.656 49.066", "Ni -9.743 -5.500 51.006", "Ni -5.885 -4.084 50.077", "Ni -11.156 -7.691 50.547", "Ni -3.463 -1.415 51.402", "Si -1.179 -1.526 51.226", "Si -3.678 -3.651 50.865", "Si -8.168 -3.945 50.406", "Si -5.638 -1.888 50.811", "Ni -5.782 -0.709 52.641", "Ni -5.796 -6.973 51.775", "Ni -7.215 -2.888 52.171", "Ni -3.351 -4.323 53.036", "Si -8.767 -4.435 52.861", "Si -3.566 -6.560 52.499", "Si -8.080 -6.862 51.951", "Si -5.581 -4.737 52.312"]}, "notes_on_the_results": {"warnings": ["In r²SCAN a site in the second atomic layer of Si is only 0.10 eV over the interface's lowest and gives a shift of −0.32 eV, so the shift hangs on which is taken.", "In r²SCAN a site about halfway to the interior of Si differs from the like site there by −0.16 eV, so that reference depends on its depth or its neighbours."]}, "run_times": ["r²SCAN relaxation in our DFT code, 27 runs (176 to 177 atoms): 235 to 540 s each on 16 vCPUs (AMD EPYC).", "search of the dopant's sites with the learned potential PET-MAD (176 atoms): 627 s on 16 vCPUs (Intel Xeon).", "r²SCAN single point in our DFT code, 26 runs (2 to 176 atoms): 3 to 926 s each on 16 vCPUs (AMD EPYC).", "HSE06 single point in our DFT code, 6 runs (176 atoms): 662 to 1,401 s each on 60 vCPUs (AMD EPYC, Intel Xeon).", "HSE06 single point in our DFT code, 6 runs (176 atoms): 397 to 595 s each on 32 vCPUs (AMD EPYC).", "run in our DFT code that needed a larger machine, 4 runs (528 atoms): 556 to 1,368 s each on 32 vCPUs (AMD EPYC).", "r²SCAN relaxation in our DFT code, 4 runs (528 atoms): 805 to 962 s each on 60 vCPUs (Intel Xeon).", "r²SCAN single point in our DFT code, 4 runs (528 atoms): 433 to 970 s each on 60 vCPUs (Intel Xeon).", "r²SCAN band edges of a bulk crystal in our DFT code, 2 runs (2 atoms): 5 s each on 16 vCPUs (AMD EPYC).", "HSE06 band edges of a bulk crystal in our DFT code (2 atoms): 7 s on 16 vCPUs (AMD EPYC)."]}